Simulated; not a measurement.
{"formula": "TiInBi", "space_group": "Fddd", "property": "plasma frequency and Fermi velocity", "method": {"name": "r²SCAN", "program": "The DFT code and BoltzTraP2 26.3.1", "known_error": "In our tests on 28 metals, its plasma frequencies missed the measured ones by 13% in the median and were mostly too high, most of all in the magnets Fe and FeSn, at 1.7 and 2.6 times the measured."}, "notes": ["BoltzTraP2 interpolated the bands from 4906 irreducible k-points. The sums over the Fermi surface are at 300 K, without spin–orbit coupling. The plasma frequency is Drude's, unscreened. All electrons are taken to have one mean free path λ, which isn't calculated. Correlations that make electrons heavier are left out.", "These are the figures of the magnetic order that is given, and can change much with that order."], "caution": "The crystal's structure or ground state is in some doubt; see the notes after the results.", "structure": {"origin_choice": 2, "cell": {"a": 5.839, "b": 10.066, "c": 19.449}, "sites": [["Ti", "16g", 0.125, 0.125, 0.2524], ["In", "16g", 0.125, 0.125, 0.5289], ["Bi", "16f", 0.125, 0.2925, 0.125]], "relaxed_in": "r²SCAN", "starting_structure": "a calculated one from the Alexandria database"}, "values": {"plasma_frequency_eV": 2.6, "rms_fermi_velocity_1e5_m_per_s": 3.05, "resistivity_times_mean_free_path_1e-16_ohm_m2": 24.3, "lowest_plasma_frequency_eV": 2.08, "highest_plasma_frequency_eV": 2.9, "resistivity_times_mean_free_path_along_best_axis_1e-16_ohm_m2": 19.4, "resistivity_times_mean_free_path_along_worst_axis_1e-16_ohm_m2": 37.3}, "ground_state": {"method": "r²SCAN", "program": "dft", "energy_above_hull_meV_per_atom": 91, "magnetic_order": "antiferromagnetic", "kind_of_order_is_decided_in_this_method": false}, "notes_on_the_results": {"notes": ["The plasma frequency is 2.90 eV along b, 2.74 along a and 2.08 along c, with a root mean square of 2.60. On their own k-mesh, these sums have 0.66 states per eV and atom at the Fermi level.", "The resistivity times λ is 19.4 × 10⁻¹⁶ Ω m² along b, 22.3 along a and 37.3 along c, with a harmonic mean of 24.3.", "The remaining notes are on the crystal's structure and ground state.", "The magnetic order is undecided, since the lowest states are too close to rank with confidence. DFT often gives a metal weak moments that the real one lacks, so this one's may not be real."]}, "run_times": {"this_property": ["r²SCAN single point with band energies, 15 runs (12 atoms, 300 k-points, spin-polarised): from 51 s (bands at 244 k-points) to 2.1 min (bands at 818 k-points) on 16 vCPUs, summing to 21 min.", "BoltzTraP2, band interpolation and Boltzmann transport, 4 runs (12 atoms, 14 bands): from 3 s (84 irreducible k-points) to 14 s (1,656 irreducible k-points) on 4 vCPUs (Intel Xeon), summing to 26 s.", "BoltzTraP2, band interpolation and Boltzmann transport (12 atoms, 14 bands, 4,906 irreducible k-points): 58 s on 32 vCPUs (AMD EPYC).", "Together these used 6.0 vCPU-hours."]}}